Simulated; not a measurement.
{"formula": "C8H14N2O9Sr", "space_group": "C2/c", "property": "band gap under pressure", "method": {"name": "r²SCAN+rVV10, from cells of slightly less and more volume with the shape and atoms relaxed, at 0 K", "program": "dft", "known_error": "In our tests of r²SCAN on nine mostly stiff crystals without moments, the gap's dE/d ln V was on average 1.0 eV from the measured one and its dE/dP 7 meV per GPa, though a soft crystal's error per GPa can be many times that."}, "notes": ["The remaining notes are on the crystal's structure and ground state.", "The gap in r²SCAN+rVV10 is typically 20 to 30% too narrow, by our tests."], "caution": "The crystal's structure or ground state is in some doubt; see the notes after the results.", "values": {"gap_slope_with_pressure_meV_per_GPa": null, "gap_slope_with_log_volume_eV": null, "least_direct_gap_slope_with_log_volume_eV": -1.46, "hydrostatic_bulk_modulus_GPa": 25.2}, "structure": {"cell": {"a": 23.526, "b": 6.633, "c": 7.964, "beta": 100.95}, "sites": [["Sr", "4e", 0, 0.125, 0.25], ["C", "8f", 0.0912, 0.1765, 0.9411], ["C", "8f", 0.1375, 0.2603, 0.0839], ["C", "8f", 0.2142, 0.4284, 0.9738], ["C", "8f", 0.2267, 0.0767, 0.0717], ["O", "4e", 0, 0.5046, 0.25], ["O", "8f", 0.0406, 0.1687, 0.975], ["O", "8f", 0.0804, 0.2732, 0.4815], ["O", "8f", 0.1037, 0.1191, 0.8033], ["O", "8f", 0.1864, 0.4127, 0.446], ["N", "8f", 0.195, 0.2649, 0.0438], ["H", "8f", 0.011, 0.4066, 0.8474], ["H", "8f", 0.0873, 0.2227, 0.5986], ["H", "8f", 0.1175, 0.329, 0.4655], ["H", "8f", 0.1244, 0.4109, 0.1158], ["H", "8f", 0.1385, 0.1655, 0.1966], ["H", "8f", 0.2014, 0.0453, 0.5005], ["H", "8f", 0.2323, 0.0363, 0.2073]], "relaxed_in": "r²SCAN+rVV10", "starting_structure": "a measured one from the Crystallography Open Database"}, "ground_state": {"method": "r²SCAN+rVV10", "program": "dft", "energy_above_hull_meV_per_atom": 127, "band_gap_eV": 4.91, "magnetic_order": "none"}, "notes_on_the_results": {"notes": ["With 2% less and more volume (steps of 0.02 in ln V), and the shape and atoms relaxed, the pressure changes by +0.52 and −0.49 GPa, which is a bulk modulus of 25.2 GPa. Each 1% of volume changes a by 0.11%, b by 0.67% and c by 0.39%, and the angles too.", "The r²SCAN+rVV10 gap changes by +7 meV when squeezed and by −19 meV when stretched. Those make no single slope, as the bottom of the conduction bands moves to another k-point when stretched. The squeezed side alone gives a dE/d ln V of −0.33 eV and the stretched side −0.95, and neither counts as a result.", "The least direct gap changes by +30 meV when squeezed and by −29 meV when stretched, so its dE/d ln V is −1.46 eV and its dE/dP is 58.1 meV per GPa.", "The remaining notes are on the crystal's structure and ground state.", "Its volume ends 5% smaller than in the measured structure from which it began."]}, "run_times": {"this_property": ["r²SCAN+rVV10 relaxation in a fixed cell, 7 runs (68 atoms, 72 k-points): from 45 s (5 steps) to 1.9 min (8 steps) on 16 vCPUs (AMD EPYC), summing to 7.2 min.", "r²SCAN+rVV10 single point with band energies, 3 runs (68 atoms, 15 k-points): from 10 s (bands at 27 k-points) to 15 s (bands at 26 k-points) on 16 vCPUs (AMD EPYC), summing to 37 s.", "Together these used 2.1 vCPU-hours."]}}